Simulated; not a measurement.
{"formula": "C3H7MnNO6", "space_group": "Pna2_1", "property": "refractive index and optical absorption", "method": {"name": "r²SCAN+U+rVV10 by independent particles, moved to HSE06's gap, without excitons, local fields, phonons or spin–orbit coupling", "program": "dft", "known_error": "We have no test on magnets, and in our tests on 54 other crystals with direct gaps over 1.2 eV, it missed the refractive index measured below the gap by 3% on average."}, "notes": ["In a magnet one shift for all transitions is crude, and those within an ion's own shell, which colour many such crystals, are missing.", "The onsets share the error of HSE06's gap. We have no test on such salts of divalent manganese, and in our tests on ten ionic halides without moments, to which it gave 4 to 6 eV, HSE06 was 1.1 to 2.6 eV narrower than the measured band gap.", "The remaining notes are on the crystal's structure and ground state.", "In our tests on oxides of divalent Mn or Ni, the gap in r²SCAN with a U was mostly too narrow, by up to 1.8 eV.", "r²SCAN+U+rVV10 can choose the wrong magnetic order, or give one to a crystal that really has none."], "caution": "The crystal's structure or ground state is in some doubt; see the notes after the results.", "structure": {"cell": {"a": 6.795, "b": 9.337, "c": 10.548}, "sites": [["N", "4a", 0.1566, 0.1316, -0.0017], ["H", "4a", 0.0135, 0.1024, 0.0207], ["H", "4a", 0.0617, 0.2342, 0.3688], ["H", "4a", 0.1407, 0.7668, 0.0652], ["H", "4a", 0.163, 0.1691, 0.9069], ["H", "4a", 0.2077, 0.2064, 0.0611], ["H", "4a", 0.1962, 0.9759, 0.344], ["H", "4a", 0.2463, 0.0433, 0.0061], ["Mn", "4a", 0.1054, 0.4963, 0.2091], ["C", "4a", 0.0506, 0.7908, 0.796], ["C", "4a", 0.196, 0.4658, 0.9219], ["C", "4a", 0.2475, 0.2887, 0.6391], ["O", "4a", 0.0175, 0.462, 0.8956], ["O", "4a", 0.0665, 0.7045, 0.7046], ["O", "4a", 0.1505, 0.9018, 0.813], ["O", "4a", 0.1498, 0.4017, 0.6255], ["O", "4a", 0.2306, 0.1989, 0.7271], ["O", "4a", 0.2339, 0.9573, 0.533]], "relaxed_in": "r²SCAN+U+rVV10 (U = 1.7 eV on Mn)", "starting_structure": "a measured one from the Crystallography Open Database"}, "values": {"refractive_index_at_long_wavelengths": 1.59, "electronic_permittivity": 2.53, "refractive_index_at_589_nm": 1.61, "refractive_index_at_589_nm_by_polarisation": {"along a": 1.6, "along b": 1.61, "along c": 1.61}, "birefringence_at_long_wavelengths": 0.014, "birefringence_at_589_nm": 0.015, "abbe_number": 52, "onset_of_direct_absorption_at_1_per_μm_eV": 5.0, "onset_above_band_gap_eV": 0.08, "onset_of_direct_absorption_at_10_per_μm_eV": 6.63, "direct_absorption_at_589_nm_per_μm": 0, "efficiency_of_an_ideal_solar_cell_0.5_μm_thick_by_direct_absorption_percent": 0.0}, "ground_state": {"method": "r²SCAN+U+rVV10", "program": "dft", "energy_above_hull_meV_per_atom": 102, "magnetic_order": "antiferromagnetic", "kind_of_order_is_decided_in_this_method": false}, "notes_on_the_results": {"notes": ["Every transition is moved up by 1.23 eV, which makes the least direct gap 4.93 eV, as in HSE06. That is also its band gap, to within 0.02 eV.", "The transition across r²SCAN+U+rVV10's least direct gap, at Γ, is weak: its Kane energy 2|p|²/m is 0.03 eV, as a mean over polarisations (0.03 along a, 0.02 along b and 0.04 along c). That is summed over the 3 transitions within about 0.03 eV of the lowest. The first transition at that point whose mean Kane energy is 1 eV or more lies 2.83 eV higher.", "The polarisations' onsets lie close together: their spread, from where one reaches 1 per μm to where all do, is 0.04 eV.", "Up to 12 eV, the mean ε₂, smoothed by 0.1 eV, has peaks of 2.6 at 8.0 eV and 1.9 at 11.2 eV.", "The remaining notes are on the crystal's structure and ground state.", "The magnetic order is undecided, since the lowest states are too close to rank with confidence.", "The gap depends on the order: in r²SCAN+U+rVV10 and on the same k-points, another state, with a net moment of 2.5 μB per formula unit, has a gap that is 0.11 eV narrower."]}, "run_times": {"this_property": ["HSE06 single point with band energies (72 atoms, 12 k-points, bands at 6 k-points, spin-polarised): 79 s on 32 vCPUs (AMD EPYC).", "r²SCAN+U+rVV10 single point with independent-particle optics (72 atoms, 60 k-points, 30-point k-mesh for the optics, 337 bands, k·p interpolation between the k-points, spin-polarised): 4.3 min on 16 vCPUs (AMD EPYC).", "r²SCAN+U+rVV10 single point with independent-particle optics (72 atoms, 60 k-points, 1 k-point for the optics, 126 empty bands, spin-polarised): 3.2 min on 16 vCPUs (AMD EPYC).", "Together these used 2.7 vCPU-hours."]}}